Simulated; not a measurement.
{"formula": "Ba2MoN3", "space_group": "Cmce", "property": "electric field gradients and quadrupole couplings", "method": {"name": "r²SCAN", "program": "dft", "known_error": "In our tests on 74 crystals, 83 quadrupole couplings of various elements lay typically 10% from the measured ones, and within 25% four times in five, though small ones can be far off."}, "notes": ["The gradients are for atoms at rest. Vzz is the tensor's principal value of largest size. A coupling is the size of eQVzz/h, for the isotope's tabulated quadrupole moment Q (Stone, IAEA, INDC(NDS)-0833, 2021). A site's number counts its element's sites in the structure's order."], "caution": "Some of these results are doubtful; see the notes after them.", "structure": {"cell": {"a": 6.05, "b": 11.759, "c": 13.282}, "sites": [["Ba", "8f", 0, 0.0644, 0.1349], ["Ba", "8f", 0, 0.1399, 0.5853], ["Mo", "8f", 0, 0.2409, 0.3379], ["N", "8e", 0.25, 0.2682, 0.25], ["N", "8f", 0, 0.0904, 0.3759], ["N", "8f", 0, 0.1577, 0.946]], "relaxed_in": "r²SCAN", "starting_structure": "a calculated one from the Materials Project"}, "values": {"sites": {"Ba1": {"Vzz_1e21_V_per_m2": -7.24, "asymmetry": 0.88, "isotope": "137Ba", "quadrupole_coupling_size_MHz": 41.3, "highest_NQR_line_MHz": 23.2}, "Ba2": {"Vzz_1e21_V_per_m2": -7.42, "asymmetry": 0.49, "isotope": "137Ba", "quadrupole_coupling_size_MHz": 42.3, "highest_NQR_line_MHz": 22.0}, "Mo": {"Vzz_1e21_V_per_m2": -7.04, "asymmetry": 0.42, "isotope": "95Mo", "quadrupole_coupling_size_MHz": 3.74, "highest_NQR_line_MHz": 1.09}, "N1": {"Vzz_1e21_V_per_m2": 1.18, "asymmetry": 0.95, "Vzz_axis": "at 74° to its shortest bond (to Mo)", "isotope": "14N", "quadrupole_coupling_size_MHz": 0.581, "highest_NQR_line_MHz": 0.574}, "N2": {"Vzz_1e21_V_per_m2": -2.53, "asymmetry": 0.74, "Vzz_axis": "towards a neighbouring Mo", "isotope": "14N", "quadrupole_coupling_size_MHz": 1.25, "highest_NQR_line_MHz": 1.17}, "N3": {"Vzz_1e21_V_per_m2": -2.21, "asymmetry": 0.97, "isotope": "14N", "quadrupole_coupling_size_MHz": 1.09, "highest_NQR_line_MHz": 1.08}}}, "ground_state": {"method": "r²SCAN", "program": "dft", "energy_above_hull_meV_per_atom": 32, "magnetic_order": "none"}, "notes_on_the_results": {"notes": ["By Löwdin's projections, N1's p orbital along the axis of Vzz holds 1.35 electrons, and the two across it 1.38 each on average; N2's p orbital along the axis of Vzz holds 1.37 electrons, and the two across it 1.36 each on average; N3's p orbital along the axis of Vzz holds 1.37 electrons, and the two across it 1.36 each on average. These counts move charge from anions to cations, so they compare only between sites with like neighbours, and to about 0.03 electron. In our tests an imbalance of under 0.2 electron followed the gradient poorly.", "At Ba1, Ba2 and Mo, a coarser mesh of k-points may change the gradient by up to a quarter, or by 0.04 × 10²¹ V/m² where it is small.", "Where the asymmetry is near 1, Vzz's sign and axis say little."]}, "run_times": {"this_property": ["r²SCAN single point with electric field gradients, 2 runs (24 atoms): 19 s (240 k-points) and 30 s (432 k-points) on 16 vCPUs (AMD EPYC).", "r²SCAN single point (24 atoms, 240 k-points): 28 s on 16 vCPUs (AMD EPYC).", "Together these used 21 vCPU-minutes."]}}